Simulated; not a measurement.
{"formula": "Ag2PbGaF8", "space_group": "P2/m", "property": "orbital make-up of the electronic states", "method": {"name": "r²SCAN, with Löwdin's projections of the states", "program": "our DFT code", "known_error": "In our tests on 61 crystals, our DFT code and VASP agreed within 0.05 eV on a centre and 1 point on a share nine times in ten, but another choice of orbitals often changes a share by 10 to 60% of itself, and typically moves a centre by 0.1 eV, or by 0.3 for an early metal's d and 0.7 for a metal's p."}, "notes": ["Our DFT code projects the states on free atoms' orbitals, made orthogonal by Löwdin's method, and our own script averages over energy, so counts and shares are approximate.", "A shell's centre is the mean energy of the middle 80% of its filled states, over all its element's atoms, and its marks are the means around their 10% and 90% points. Its count includes its share of the bonds, so a formally empty shell has one too.", "What a shell has below the lowest energy that is counted, as in the 2s bands of N, O and F, is left out, so its count can be short.", "Energies are from the valence-band top, and states are counted down to −12 eV, or −17 for Pb 6s and Ga 4s. A shell may have gaps between its marks, so its centre is a mean and needn't be a level. Weight in a distant band can pull a mark far out, and the centre too.", "The shares of the highest filled and the lowest empty state are means over any states that are degenerate with them. Those within 0.3 eV can differ, since a flatter band nearby can outweigh that state.", "The rest of the states lies in shells that aren't named, such as most elements' outer s, or in no orbital, as between the atoms. Most metals' empty p shells aren't projected on, so their neighbours' counts and shares take in part of that weight.", "These states are calculated without spin–orbit coupling, which would split Pb 6p.", "The remaining notes are on the crystal's structure and ground state.", "r²SCAN can choose the wrong magnetic order, or give one to a crystal that really has none."], "caution": "The crystal's structure or ground state is in some doubt; see the notes after the results.", "structure": {"cell": {"a": 4.644, "b": 7.071, "c": 5.306, "beta": 96.22}, "sites": [["Ag", "2i", 0, 0.2612, 0], ["Pb", "1g", 0.5, 0, 0.5], ["Ga", "1h", 0.5, 0.5, 0.5], ["F", "2m", 0.031, 0, 0.2396], ["F", "2n", 0.1447, 0.5, 0.2766], ["F", "4o", 0.3807, 0.3028, 0.7077]], "relaxed_in": "r²SCAN", "starting_structure": "a calculated one from the Alexandria database"}, "values": {"filled_shells": {"Ag 4d": {"electrons_per_atom": 9.6, "centre_eV": -1.57, "lower_mark_eV": -4.0, "upper_mark_eV": -0.4}, "Pb 6s": {"electrons_per_atom": 1.9, "centre_eV": -5.01, "lower_mark_eV": -7.2, "upper_mark_eV": -0.8}, "Pb 6p": {"electrons_per_atom": 0.6, "centre_eV": -3.99, "lower_mark_eV": -4.9, "upper_mark_eV": -2.4}, "Ga 4s": {"electrons_per_atom": 0.4, "centre_eV": -6.61, "lower_mark_eV": -7.1, "upper_mark_eV": -5.2}, "Ga 4p": {"electrons_per_atom": 0.6, "centre_eV": -4.73, "lower_mark_eV": -5.4, "upper_mark_eV": -2.8}, "F 2p": {"electrons_per_atom": 5.6, "centre_eV": -3.45, "lower_mark_eV": -5.3, "upper_mark_eV": -1.6}}, "shares_within_0.3_eV_of_the_valence_band_top_percent": {"Ag 4d": 68, "F 2p": 29, "Pb 6s": 1, "the rest": 2}, "shares_within_0.3_eV_of_the_conduction_band_bottom_percent": {"Ag 4d": 66, "F 2p": 32, "the rest": 1}, "shares_of_the_highest_filled_state_percent": {"Ag 4d": 64, "F 2p": 31, "Pb 6s": 4, "the rest": 1}, "shares_of_the_lowest_empty_state_percent": {"Ag 4d": 66, "F 2p": 31, "Pb 6p": 1, "the rest": 1}}, "ground_state": {"method": "r²SCAN", "program": "our DFT code", "energy_above_hull_meV_per_atom": 55, "magnetic_order": "antiferromagnetic", "kind_of_order_is_decided_in_this_method": false}, "notes_on_the_results": {"notes": ["The remaining notes are on the crystal's structure and ground state.", "The magnetic order is undecided, since the lowest states are too close to rank with confidence.", "The gap depends on the order: in r²SCAN and on the same k-points, another state, with a net moment of 1.0 μB per formula unit, has a gap that is 0.25 eV narrower.", "Without a U, the gap in r²SCAN of a compound with moments on an open d shell can be several times too narrow."]}, "run_times": {"this_property": ["Our DFT code, r²SCAN single point with density of states (24 atoms, 5×5×5 k-mesh, 10×10×10 k-mesh for the density of states, spin-polarised): 2.6 min on 16 vCPUs (Intel Xeon)."]}}